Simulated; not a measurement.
{"formula": "BaAu2As2", "space_group": "P2_1/m", "property": "electric field gradients and quadrupole couplings", "method": {"name": "r²SCAN", "program": "dft", "known_error": "These runs use's own PAW data, which differ from the ground state's."}, "notes": ["The gradients are for atoms at rest. Vzz is the tensor's principal value of largest size. A coupling is the size of eQVzz/h, for the isotope's tabulated quadrupole moment Q (Stone, IAEA, INDC(NDS)-0833, 2021). A site's number counts its element's sites in the structure's order.", "Spin–orbit coupling is left out, which can move the gradients at and beside Au. In our tests it moved some heavy elements' by next to nothing, and Bi's in Bi₂Se₃ by over half."], "caution": "Some of these results are doubtful; see the notes after them.", "structure": {"cell": {"a": 4.796, "b": 4.685, "c": 10.332, "beta": 90.24}, "sites": [["Ba", "2e", 0.2463, 0.25, 0.249], ["Au", "2e", 0.2509, 0.25, 0.8821], ["Au", "2e", 0.7002, 0.25, 0.4936], ["As", "2e", 0.2066, 0.25, 0.6282], ["As", "2e", 0.7484, 0.25, 0.9991]], "relaxed_in": "r²SCAN", "starting_structure": "a calculated one, made by putting other elements into a structure from the Materials Project or the Crystallography Open Database and relaxing it with the learned potential PET-OMat"}, "values": {"sites": {"Ba": {"Vzz_1e21_V_per_m2": -1.23, "asymmetry": 0.11, "isotope": "137Ba", "quadrupole_coupling_size_MHz": 7.03, "highest_NQR_line_MHz": 3.52}, "Au1": {"Vzz_1e21_V_per_m2": -6.12, "asymmetry": 0.75, "Vzz_axis": "towards a neighbouring As", "isotope": "197Au", "quadrupole_coupling_size_MHz": 80.9, "highest_NQR_line_MHz": 44.1}, "Au2": {"Vzz_1e21_V_per_m2": 6.83, "asymmetry": 0.34, "Vzz_axis": "at 69° to its shortest bond (to As)", "isotope": "197Au", "quadrupole_coupling_size_MHz": 90.3, "highest_NQR_line_MHz": 46.0}, "As1": {"Vzz_1e21_V_per_m2": -4.02, "asymmetry": 0.45, "isotope": "75As", "quadrupole_coupling_size_MHz": 30.3, "highest_NQR_line_MHz": 15.6}, "As2": {"Vzz_1e21_V_per_m2": -14.8, "asymmetry": 0.23, "isotope": "75As", "quadrupole_coupling_size_MHz": 111, "highest_NQR_line_MHz": 56.1}}}, "ground_state": {"method": "r²SCAN", "program": "dft", "energy_above_hull_meV_per_atom": 55, "magnetic_order": "none"}, "notes_on_the_results": {"notes": ["By Löwdin's projections in the DFT code, Au1's d orbitals hold 9.56 electrons, and dxy + dx²−y² − (dxz + dyz)/2 − dz² is −0.02, with z along the axis of Vzz; Au2's d orbitals hold 9.67 electrons, and dxy + dx²−y² − (dxz + dyz)/2 − dz² is −0.03, with z along the axis of Vzz. These counts move charge from anions to cations, so they compare only between sites with like neighbours, and to about 0.03 electron. A positive imbalance makes Vzz more positive, but uneven p orbitals, which aren't counted, often outweigh it.", "The gradient at Au1 and Au2 is less sure than the known error says. Those of linear gold(I) were 11 to 38% too small, and those of square-planar gold(III) up to 1.9 mm/s off, most of all where the measured one is near zero.", "At Ba, As1 and As2, a coarser mesh of k-points may change the gradient by up to a quarter, or by 0.04 × 10²¹ V/m² where it is small.", "The remaining notes are on the crystal's structure and ground state.", "Learned potentials relaxed some other structures of this formula and put them higher, and DFT didn't calculate them, so one may still be lower."]}, "run_times": {"this_property": ["r²SCAN single point with electric field gradients (10 atoms, 1,716 k-points): 3.2 min on 16 vCPUs (Intel Xeon).", "r²SCAN single point with electric field gradients on a coarser k-mesh as a check (10 atoms, 784 k-points): 4.0 min on 4 vCPUs (Intel Xeon).", "r²SCAN single point (10 atoms, 360 k-points): 20 s on 16 vCPUs (AMD EPYC).", "Together these used 72 vCPU-minutes."]}}